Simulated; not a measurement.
{"formula": "TiTa2Rh5", "space_group": "Pbam", "property": "relaxed structure and formation energy", "method": {"name": "r²SCAN", "program": "dft", "known_error": "On alloys and other crystals with few anions or none in our tests, it missed measured formation enthalpies by 0.05 eV per atom and volumes by 1.5% on average. Its competing phases and elements may have used any of our builds. Put on one zero, their energies agreed within 0.13 meV per atom in nine of ten, but about one magnetic run in fifty ended in another state."}, "notes": ["A learned potential took the relaxation's first steps, and DFT finished it. No distortion of lower symmetry was looked for, except any that an order of spins or orbitals brings, so the crystal may be unstable against one.", "The values with spin–orbit coupling rest on a further run, with no atom moved. All the others leave it out.", "The hull is built from a list of measured and predicted phases of these elements, in the same method. Most of those were relaxed by a learned potential and then loosely by DFT, which in a few left the potential's cell as it was.", "In our tests the cohesive energies of 22 transition metals missed by 0.4 eV per atom on average, and a compound carries its elements' errors in proportion.", "The states at the Fermi level are averaged over about 0.1 eV.", "A label such as Rh1 counts that element's sites, in the structure's order.", "The formation energy is relative to ω-Ti (lower in r²SCAN than its usual form), bcc Ta and fcc Rh.", "Our list of phases has no other structure of this formula, so none was compared."], "structure": {"cell": {"a": 5.439, "b": 10.672, "c": 4.117}, "sites": [["Ti", "2a", 0, 0, 0], ["Ta", "4h", 0.1698, 0.3551, 0.5], ["Rh", "2c", 0, 0.5, 0], ["Rh", "4g", 0.0856, 0.7599, 0], ["Rh", "4h", 0.1861, 0.1051, 0.5]], "relaxed_in": "r²SCAN", "before_relaxation": {"source": "a calculated one from the Alexandria database", "space_group": "Pbam", "cell": {"a": 5.484, "b": 10.775, "c": 4.137}, "sites": [["Ti", "2a", 0, 0, 0], ["Ta", "4h", 0.172, 0.3555, 0.5], ["Rh", "2c", 0, 0.5, 0], ["Rh", "4g", 0.0798, 0.759, 0], ["Rh", "4h", 0.1879, 0.1056, 0.5]]}}, "values": {"formation_energy_eV_per_atom": -0.674, "energy_above_hull_meV_per_atom": 11, "cohesive_energy_eV_per_atom": 6.65, "band_gap_eV": 0.0, "states_at_fermi_level_per_eV_per_atom": 0.72, "unenhanced_sommerfeld_coefficient_mJ_per_K2_per_mol_of_atoms": 1.7, "density_g_per_cm3": 12.85, "volume_Å3_per_atom": 14.93, "magnetic_order": "none", "formation_energy_with_spin_orbit_eV_per_atom": -0.677, "band_gap_with_spin_orbit_eV": 0.0, "states_at_fermi_level_with_spin_orbit_per_eV_per_atom": 0.71, "dimensions_of_bonding": 3, "is_polar": false, "nearest_neighbours_Å": {"Ti–Rh": 2.55, "Ta–Rh": 2.65}, "neighbours": {"Ti": "8 Rh (4 at 2.55, 2 at 2.60 and 2 at 2.72 Å) and 4 Ta at 3.14 Å", "Ta": "10 Rh at 2.65 to 2.84 Å and 2 Ti at 3.14 Å", "Rh1": "2 Ti at 2.72 Å, 4 Ta at 2.74 Å and 6 Rh (2 at 2.81 and 4 at 2.90 Å) [cuboctahedron]", "Rh2": "1 Ti at 2.60 Å, 4 Ta (2 at 2.65 and 2 at 2.77 Å) and 7 Rh at 2.73 to 2.92 Å [cuboctahedron]", "Rh3": "2 Ti at 2.55 Å, 4 Ta at 2.66 to 2.84 Å and 7 Rh at 2.90 to 3.02 Å"}, "shortest_distances_of_other_pairs_Å": {"Ta–Ta": 3.53}, "lowest_mixture_of_other_formulas": [{"formula": "TaRh2", "space_group": "I4_1/amd", "share_of_atoms": 0.7, "formation_energy_eV_per_atom": -0.633, "structure_is_from": "our own calculations"}, {"formula": "Ti9Rh11", "space_group": "I4/m", "share_of_atoms": 0.278, "formation_energy_eV_per_atom": -0.842, "structure_is_from": "our own calculations"}, {"formula": "Ta3Rh", "space_group": "Pm-3n", "share_of_atoms": 0.022, "formation_energy_eV_per_atom": -0.364, "structure_is_by_analogy": true}], "energy_above_that_mixture_meV_per_atom": 11}, "notes_on_the_results": {"notes": ["No lower state came from starting with parallel or opposed spins."]}, "run_times": {"relaxation_and_ground_state": ["The learned potential PET-MAD, first guess at the structure, which DFT may not use (16 atoms): 10 s on 4 vCPUs (AMD EPYC).", "r²SCAN single point, 5 runs (16 atoms): from 12 s (140 k-points, light settings) to 17 s (48 k-points, spin-polarised) on 4 vCPUs (AMD EPYC), summing to 69 s.", "r²SCAN single point, 9 runs: from 9 s (16 atoms, 140 k-points, spin-polarised, light settings) to 51 s (32 atoms, 80 k-points, spin-polarised, light settings) on 16 vCPUs (AMD EPYC), summing to 3.2 min.", "r²SCAN relaxation (16 atoms, 180 k-points, 7 steps): 15 s on 16 vCPUs (AMD EPYC).", "r²SCAN single point with band energies (16 atoms, 180 k-points, bands at 183 k-points): 26 s on 16 vCPUs (AMD EPYC).", "r²SCAN single point with density of states (16 atoms, 108 k-points, 864-point k-mesh for the density of states): 17 s on 16 vCPUs (AMD EPYC).", "r²SCAN+SOC single point with density of states (16 atoms, 108 k-points, 864-point k-mesh for the density of states): 58 s on 16 vCPUs (AMD EPYC).", "Together these used 88 vCPU-minutes."]}}